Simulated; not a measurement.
{"film": "amorphous In–Zn oxide (In:Zn = 1:1)", "defect": "one added H", "method": "Plane-wave PAW DFT in VASP 6.6.1, with the potentials In_d, Ga_d_GW, Zn, O and H, at 450 eV, in a periodic amorphous cell of about 72 metal atoms, made self-consistent at the one k-point (¼, ¼, ¼). Each run begins with a rough one in PBEsol, which in a charged cell gives a BRMIX warning, as it starts from neutral atoms. Every run is a single point at a structure that r²SCAN relaxed in our DFT code, in a cell that a learned potential had quenched. A defect's structure is a minimum from a search about one site. It needn't be the lowest there, nor its charge the stable one. The cell has one defect for about 100 O, and a uniform background cancels any charge. Its O are matched to the perfect film's by the least movement, which also names any vacant site, and a distance from the defect is from the nearest of that site and its H. The O K edge is the absorption of X-rays by one O's 1s electron, in the dipole approximation, as the mean of three polarisations. The cell is made self-consistent, without spin, with a whole 1s electron or half of one taken from that O and from the cell, in the meta-GGA r²SCAN or LAK. With that density held, the empty levels are found at four special k-points. A line's energy is its level, plus the cost in total energy of the whole hole in the same functional, plus one constant for each method, which puts crystalline ZnO's highest peak at 537.6 eV, the median of seven published spectra, which span 1.1 eV. Lines are Gaussians, 1 eV wide at half height, and there are no vibrations or excitations of a second electron. Everything is for 528 to 548 eV. The edge is where the cross-section first reaches 0.25 Mb, the mean energy is weighted by it, and a peak is a maximum that stands out by 3% of the highest. An initial-state shift is the depth of r²SCAN's 1s level with no hole, less the mean in the perfect cell. For that, the levels of the half of the atoms that lie furthest from the defect are aligned with the perfect cell's. The O is the hydroxyl's, or at a vacancy the one within 4 Å whose level the vacancy changes most, up or down. It's compared with the O at the same site of the perfect film. A film's spectrum would be the mean over all its O. The initial-state shifts aren't corrected for the charged defect's periodic images or background. In, Ga and Zn count as bonded to O within 2.65, 2.35 and 2.5 Å, and to H within 2.45, 2.2 and 2.25, and H to O within 1.3.", "film's_making": "The film is modelled by 7 cubic, periodic and stoichiometric cells of 162 atoms, with no surface and no hydrogen of their own. A learned potential cooled each from a melt, at 10 K/ps from 1,900 to 700 K, at no pressure. 5 more of this film's cells were dropped for beginning to crystallise. r²SCAN relaxed the cells to zero pressure, though a cube keeps a shear stress of about 1 GPa, and aged them: it put a vacancy (neutral, and +2) or a proton at each O, or a hydride beside each metal atom, relaxed, undid that and relaxed again, and kept any form that was over 0.04 eV lower with no O–O or metal–metal bond. A wider search can still find lower ones. A sputtered or ALD film isn't made so, and its structure may differ.", "known_errors": "At three sites in r²SCAN with a whole hole, a 3×3×3 mesh in place of the four k-points changed the cross-section by 1% on average, and moved the edge and peaks by at most 0.1 eV, though a faint peak can come or go. No larger cell was tried, and no second code has repeated a spectrum.", "lab_check": "Six measured peaks of crystalline β-Ga₂O₃, In₂O₃ and Mg(OH)₂ were compared with our nearest ones. On the scale that we had fixed beforehand, from the highest peaks of ZnO and MgO, r²SCAN's with a whole hole were 1.0 eV off on average, or 30% of the peaks' spacing, which misses our bar of 15%. That matched different peaks of MgO, so after seeing the spectra we set the scale here on ZnO alone. On it the miss is 0.5 eV (15%) with a whole hole in either functional, which is no fresh test. Half a hole does as well on the oxides, but gives no separate first peak in the hydroxide. The heights weren't checked, and we found no measured spectrum of a film like these or of a defect.", "series": "O K edges: added H atoms in amorphous In–Zn oxide (In:Zn = 1:1)", "cell": {"name": "cell 5, site 105", "atoms_with_no_defect": "In36 Zn36 O90", "side_Å": 12.79, "film's_density_g/cm³": 6.32}, "charge": "+1", "hydrogen_is": "a hydroxyl", "atoms_within_4_Å_of_the_defect_or_described_below,_by_their_numbers_in_this_cell,_xyz_in_Å": "H 162: 0.00 0.00 0.00; O 105: -0.65 0.68 0.34; O 129: 1.11 -1.23 -0.32; Zn 69: -2.29 0.53 -0.76; Zn 48: 2.52 -0.03 0.12; In 20: -1.14 -0.06 2.30; Zn 54: -0.03 2.73 0.87; Zn 45: 1.18 -2.31 1.26; O 158: 0.15 -1.59 2.65; O 108: -2.65 -1.26 -1.29; O 92: 0.11 1.91 2.68; O 116: 2.82 1.39 1.38; In 9: 1.49 -2.11 -2.28; O 147: -2.43 2.22 -1.56; O 142: 3.15 1.21 -1.40; O 79: -2.70 -1.69 2.10; Zn 62: -1.81 -2.92 -1.78; O 119: 1.33 3.65 -0.31; Zn 61: -1.05 2.54 -2.86", "O": "atom 105", "is": "a hydroxyl's O", "neighbours_(and_how_many_O_each_metal_has)": "Zn at 1.98 Å (4 O), In at 2.15 Å (5 O), Zn at 2.20 Å (4 O); H at 1.004 Å", "from_the_defect_Å": 1.0, "in_the_perfect_film": "Zn at 1.87 Å (4 O), Zn at 1.95 Å (4 O), In at 2.03 Å (5 O)", "moved_from_there_Å": 0.34, "initial-state_shift_in_r²SCAN_eV": 1.24, "of_which_the_change_from_the_perfect_film_eV": 1.55, "absorption_in_the_perfect_film": {"cross-section_in_Mb_at_every_0.5_eV_from_528_eV": {"r²SCAN, whole hole": "0.00 0.00 0.00 0.01 0.04 0.14 0.30 0.41 0.47 0.58 0.72 0.82 0.84 0.78 0.78 0.68 0.58 0.63 0.66 0.59 0.55 0.51 0.45 0.41 0.41 0.43 0.44 0.47 0.55 0.58 0.49 0.39 0.37 0.41 0.43 0.42 0.40 0.38 0.39 0.41 0.44", "r²SCAN, half a hole": "0.00 0.00 0.00 0.02 0.06 0.15 0.30 0.44 0.53 0.65 0.80 0.89 0.85 0.86 0.86 0.74 0.72 0.81 0.81 0.77 0.71 0.61 0.52 0.50 0.50 0.50 0.51 0.58 0.68 0.65 0.51 0.44 0.47 0.50 0.50 0.47 0.43 0.43 0.44 0.46 0.48", "LAK, whole hole": "0.00 0.00 0.00 0.01 0.06 0.18 0.31 0.40 0.51 0.66 0.78 0.83 0.78 0.73 0.73 0.62 0.55 0.62 0.65 0.58 0.53 0.49 0.43 0.38 0.39 0.42 0.42 0.45 0.53 0.55 0.48 0.39 0.36 0.41 0.43 0.41 0.38 0.36 0.38 0.40 0.42"}, "peaks_in_eV_(and_Mb)": {"r²SCAN, whole hole": "533.8 (0.84), 536.9 (0.66), 542.4 (0.58), 545.0 (0.43)", "r²SCAN, half a hole": "533.5 (0.89), 534.7 (0.88), 536.7 (0.83), 542.1 (0.69), 544.6 (0.50)", "LAK, whole hole": "533.5 (0.83), 536.8 (0.66), 542.3 (0.55), 544.9 (0.43)"}, "edge_eV": {"r²SCAN, whole hole": 530.84, "r²SCAN, half a hole": 530.85, "LAK, whole hole": 530.76}, "mean_energy_eV": {"r²SCAN, whole hole": 538.56, "r²SCAN, half a hole": 538.61, "LAK, whole hole": 538.46}}, "absorption_with_the_defect": {"cross-section_in_Mb_at_every_0.5_eV_from_528_eV": {"r²SCAN, whole hole": "0.00 0.00 0.00 0.00 0.00 0.00 0.00 0.00 0.03 0.11 0.23 0.35 0.49 0.63 0.70 0.73 0.74 0.76 0.81 0.84 0.90 1.21 1.54 1.44 1.06 0.78 0.61 0.53 0.51 0.47 0.43 0.42 0.44 0.42 0.35 0.29 0.29 0.30 0.30 0.29 0.29", "r²SCAN, half a hole": "0.00 0.00 0.00 0.00 0.00 0.00 0.00 0.01 0.05 0.13 0.26 0.39 0.49 0.59 0.69 0.71 0.67 0.70 0.72 0.70 0.74 0.82 0.91 1.09 1.36 1.38 1.16 1.03 0.94 0.82 0.71 0.65 0.61 0.53 0.42 0.39 0.41 0.39 0.36 0.34 0.33", "LAK, whole hole": "0.00 0.00 0.00 0.00 0.00 0.00 0.00 0.00 0.03 0.11 0.22 0.36 0.54 0.67 0.71 0.73 0.73 0.73 0.79 0.81 0.90 1.20 1.50 1.39 1.02 0.75 0.58 0.50 0.49 0.46 0.41 0.41 0.44 0.43 0.37 0.31 0.28 0.29 0.29 0.29 0.29"}, "peaks_in_eV_(and_Mb)": {"r²SCAN, whole hole": "539.1 (1.57)", "r²SCAN, half a hole": "535.3 (0.72), 540.3 (1.42)", "LAK, whole hole": "539.1 (1.52), 544.2 (0.45)"}, "edge_eV": {"r²SCAN, whole hole": 533.09, "r²SCAN, half a hole": 532.96, "LAK, whole hole": 533.13}, "mean_energy_eV": {"r²SCAN, whole hole": 539.42, "r²SCAN, half a hole": 540.02, "LAK, whole hole": 539.39}}, "change_from_the_perfect_film_eV": {"edge": {"r²SCAN, whole hole": 2.25, "r²SCAN, half a hole": 2.11, "LAK, whole hole": 2.37}, "mean energy": {"r²SCAN, whole hole": 0.85, "r²SCAN, half a hole": 1.4, "LAK, whole hole": 0.93}}, "run_times": ["r²SCAN ground state, with core levels and field gradients, in VASP, 2 runs (162 to 163 atoms): 623 to 1,143 s each on 16 vCPUs (AMD EPYC).", "r²SCAN single point with a core hole, and its absorption at that density, in VASP, 2 runs (162 to 163 atoms): 1,171 to 2,595 s each on 16 vCPUs (AMD EPYC).", "r²SCAN single point with half a core hole, and its absorption at that density, in VASP, 2 runs (162 to 163 atoms): 1,689 to 1,910 s each on 16 vCPUs (AMD EPYC).", "LAK single point with a core hole, and its absorption at that density, in VASP, 2 runs (162 to 163 atoms): 1,424 to 1,613 s each on 16 vCPUs (Intel Xeon).", "LAK ground state, with core levels and field gradients, in VASP, 2 runs (162 to 163 atoms): 686 to 929 s each on 16 vCPUs (AMD EPYC, Intel Xeon)."]}